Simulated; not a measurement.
{"material": "GaSb/CdS₀.₀₆₂₅Se₀.₉₃₇₅ on GaSb(110)", "family": "junctions between semiconductors of different families", "design": {"substrate": "GaSb", "face": "110", "first": "GaSb", "second": "CdS0.0625Se0.9375"}, "junction": "GaSb/CdS₀.₀₆₂₅Se₀.₉₃₇₅ on GaSb(110)", "substrate": "GaSb", "face": "110", "method": "VASP. Each layer is strained to the substrate's lattice and relaxed in r²SCAN+rVV10. Its band edges are HSE06's, plus the shift that spin–orbit coupling gives the valence edge in r²SCAN. A superlattice of the two, relaxed in r²SCAN, lines them up. An alloy's conduction edge is the centre of its lowest unfolded valley. Its valence edge comes from the centre of its cell's three top levels, split again by the standard three-band formula, with its parents' calculated splitting under this strain and the cell's own strength of spin–orbit coupling.", "check_against_measurements": {"summary": "Against 14 measured junctions between families, the barrier for holes missed by 0.38 eV on average and by up to 0.75. Ten have germanium or its tin alloy as one side, six of them from one laboratory, and all ten steps came out too large in size. Only two join a III–V to a II–VI, and both came out about 0.2 eV too small. The other two, with silicon and copper chloride, came out 0.6 eV too small, and silicon-rich layers were left out of these rules after that was seen. Ten were measured on (001), where the offset depends on the interface's make-up, and all were calculated on (110). Barriers for electrons missed by 0.34 on average, their changes were no better than predicting none, and the gaps weren't scored.", "properties": {"barrier for holes": {"bar": "missed, with values 0.38 eV off on average against a bar of 0.34, though its error in a change is 0.17 where predicting no change has 0.49", "least_change_taken_as_resolved": "0.65 eV"}}, "failed": {"barrier for electrons": "an error in a change of 0.34 eV, against a bar of 0.17 and 0.33 for predicting no change"}}, "limits": "The atoms are at rest and the interfaces abrupt. Each layer is taken as coherent and uniform, whether or not it could be grown so. This method's gaps are mostly too small, by up to about 0.3 eV in cubic III–V compounds, 0.5 in cubic II–VI ones and 0.9 in ZnO, so it can close a narrow gap that is really open. Real interfaces between families mix and dope each other, which is left out. Against the centre of the top levels in cells of 256 atoms, in r²SCAN without spin–orbit coupling, an alloy's valence edge was mostly within 0.04 eV, but up to 0.12 too low in alloys of very unlike anions, whose highest, partly localised level lay up to 0.18 above it. The small cell also mixes the valleys, so the conduction edge can lie 0.3 eV above the cell's lowest level, and is then uncertain by about 0.1.", "definition": "A barrier is the step in energy that a carrier meets in passing from the first layer into the second, as the mean of the superlattice's two interfaces. For electrons it is the second layer's conduction edge less the first's, and for holes the first layer's valence edge less the second's.", "barriers_eV": {"HSE06": {"electrons": -0.688, "holes": 1.389}, "HSE06 with spin–orbit coupling": {"electrons": -0.688, "holes": 1.503}}, "alignment_as_calculated": "of type III (a broken gap), with electrons in the second layer and holes in the first, whose edges overlap by 0.10 eV (within the method's error of touching)", "first_layer": {"material": "GaSb", "cell": "four atoms", "unstrained_a_by_Vegards_law_A": 6.109, "mean_strain_in_plane_percent": 0.0, "strain_along_growth_axis_percent": 0.0, "mean_tensile_stress_in_plane_GPa": -0.1, "mean_bond_lengths_A": {"Ga–Sb": 2.645}, "band_gap_eV": {"HSE06": 0.815, "HSE06 with spin–orbit coupling": 0.593}, "HSE06_valleys_above_conduction_edge_eV": {"Γ": [-0.0], "L": [0.19, 0.19, 0.19, 0.19], "Δ": [0.55, 0.55, 0.55], "X": [0.6, 0.6, 0.6]}, "r2SCAN_splitting_of_top_two_valence_bands_eV": 0.0, "structure_before_relaxing": {"cell_A": [[4.32, 0.0, 0.0], [0.0, 6.109, 0.0], [0.0, 0.0, 4.32]], "symbols": ["Ga", "Sb", "Ga", "Sb"], "positions_A": [[0.0, 0.0, 1.08], [0.0, 1.527, 3.24], [2.16, 3.054, 3.24], [2.16, 4.582, 1.08]]}, "structure_after_relaxing": {"cell_A": [[4.32, 0.0, 0.0], [0.0, 6.109, 0.0], [0.0, 0.0, 4.32]], "symbols": ["Ga", "Sb", "Ga", "Sb"], "positions_A": [[0.0, 0.0, 1.08], [0.0, 1.527, 3.24], [2.16, 3.054, 3.24], [2.16, 4.582, 1.08]]}}, "second_layer": {"material": "CdS0.0625Se0.9375", "cell": "one special quasirandom structure of 32 atoms", "unstrained_a_by_Vegards_law_A": 6.1, "mean_strain_in_plane_percent": 0.15, "strain_along_growth_axis_percent": -0.18, "mean_tensile_stress_in_plane_GPa": 0.1, "mean_bond_lengths_A": {"Cd–S": 2.56, "Cd–Se": 2.648}, "band_gap_eV": {"HSE06": 1.515, "HSE06 with spin–orbit coupling": 1.408}, "HSE06_valleys_above_conduction_edge_eV": {"Γ": [0.0], "L": [1.85, 1.85, 1.87, 1.87], "X": [2.47, 2.47, 2.47], "Δ": [2.57, 2.57, 2.57]}, "splitting_of_top_two_valence_bands_from_its_parents_under_this_strain_eV": 0.009, "small_cells_own_highest_level_above_the_valence_edge_eV": 0.001, "structure_before_relaxing": {"cell_A": [[8.639, 0.0, 0.0], [0.0, 12.218, 0.0], [0.0, 0.0, 8.619]], "symbols": ["Cd", "S", "Cd", "Se", "Cd", "Se", "Cd", "Se", "Cd", "Se", "Cd", "Se", "Cd", "Se", "Cd", "Se", "Cd", "Se", "Cd", "Se", "Cd", "Se", "Cd", "Se", "Cd", "Se", "Cd", "Se", "Cd", "Se", "Cd", "Se"], "positions_A": [[0.0, 0.0, 1.077], [0.0, 1.527, 3.232], [2.16, 3.054, 3.232], [2.16, 4.582, 1.077], [0.0, 0.0, 5.387], [0.0, 1.527, 7.542], [2.16, 3.054, 7.542], [2.16, 4.582, 5.387], [0.0, 6.109, 1.077], [0.0, 7.636, 3.232], [2.16, 9.164, 3.232], [2.16, 10.691, 1.077], [0.0, 6.109, 5.387], [0.0, 7.636, 7.542], [2.16, 9.164, 7.542], [2.16, 10.691, 5.387], [4.32, 0.0, 1.077], [4.32, 1.527, 3.232], [6.48, 3.054, 3.232], [6.48, 4.582, 1.077], [4.32, 0.0, 5.387], [4.32, 1.527, 7.542], [6.48, 3.054, 7.542], [6.48, 4.582, 5.387], [4.32, 6.109, 1.077], [4.32, 7.636, 3.232], [6.48, 9.164, 3.232], [6.48, 10.691, 1.077], [4.32, 6.109, 5.387], [4.32, 7.636, 7.542], [6.48, 9.164, 7.542], [6.48, 10.691, 5.387]]}, "structure_after_relaxing": {"cell_A": [[8.639, 0.0, 0.0], [0.0, 12.218, 0.0], [0.0, 0.0, 8.612]], "symbols": ["Cd", "S", "Cd", "Se", "Cd", "Se", "Cd", "Se", "Cd", "Se", "Cd", "Se", "Cd", "Se", "Cd", "Se", "Cd", "Se", "Cd", "Se", "Cd", "Se", "Cd", "Se", "Cd", "Se", "Cd", "Se", "Cd", "Se", "Cd", "Se"], "positions_A": [[-0.0, 0.054, 1.137], [-0.0, 1.529, 3.229], [2.099, 2.996, 3.229], [2.152, 4.564, 1.092], [-0.0, 0.054, 5.321], [0.0, 1.52, 7.535], [2.156, 3.052, 7.535], [2.152, 4.564, 5.367], [-0.0, 6.104, 1.076], [-0.0, 7.638, 3.229], [2.161, 9.165, 3.23], [2.145, 10.712, 1.084], [0.0, 6.104, 5.383], [0.0, 7.64, 7.535], [2.155, 9.179, 7.535], [2.145, 10.712, 5.375], [4.32, -0.001, 1.08], [4.32, 1.539, 3.229], [6.541, 2.996, 3.229], [6.487, 4.564, 1.092], [4.32, -0.001, 5.378], [4.32, 1.529, 7.535], [6.483, 3.052, 7.535], [6.487, 4.564, 5.367], [4.32, 6.09, 1.081], [4.32, 7.636, 3.229], [6.479, 9.165, 3.23], [6.495, 10.712, 1.084], [4.32, 6.09, 5.377], [4.32, 7.638, 7.535], [6.484, 9.179, 7.535], [6.495, 10.712, 5.375]]}}, "superlattice_before_relaxing": {"cell_A": [[8.639, 0.0, 0.0], [0.0, 12.218, 0.0], [0.0, 0.0, 34.502]], "symbols": ["Ga", "Sb", "Ga", "Sb", "Ga", "Sb", "Ga", "Sb", "Ga", "Sb", "Ga", "Sb", "Ga", "Sb", "Ga", "Sb", "Ga", "Sb", "Ga", "Sb", "Ga", "Sb", "Ga", "Sb", "Ga", "Sb", "Ga", "Sb", "Ga", "Sb", "Ga", "Sb", "Ga", "Sb", "Ga", "Sb", "Ga", "Sb", "Ga", "Sb", "Ga", "Sb", "Ga", "Sb", "Ga", "Sb", "Ga", "Sb", "Ga", "Sb", "Ga", "Sb", "Ga", "Sb", "Ga", "Sb", "Ga", "Sb", "Ga", "Sb", "Ga", "Sb", "Ga", "Sb", "Cd", "S", "Cd", "Se", "Cd", "Se", "Cd", "Se", "Cd", "Se", "Cd", "Se", "Cd", "Se", "Cd", "Se", "Cd", "Se", "Cd", "Se", "Cd", "Se", "Cd", "Se", "Cd", "Se", "Cd", "Se", "Cd", "Se", "Cd", "Se", "Cd", "S", "Cd", "Se", "Cd", "Se", "Cd", "Se", "Cd", "Se", "Cd", "Se", "Cd", "Se", "Cd", "Se", "Cd", "Se", "Cd", "Se", "Cd", "Se", "Cd", "Se", "Cd", "Se", "Cd", "Se", "Cd", "Se", "Cd", "Se"], "positions_A": [[0.0, -0.0, 1.08], [0.0, 1.527, 3.24], [2.16, 3.054, 3.24], [2.16, 4.582, 1.08], [0.0, -0.0, 5.4], [0.0, 1.527, 7.56], [2.16, 3.054, 7.56], [2.16, 4.582, 5.4], [0.0, -0.0, 9.719], [0.0, 1.527, 11.879], [2.16, 3.054, 11.879], [2.16, 4.582, 9.719], [0.0, -0.0, 14.039], [0.0, 1.527, 16.199], [2.16, 3.054, 16.199], [2.16, 4.582, 14.039], [0.0, 6.109, 1.08], [0.0, 7.636, 3.24], [2.16, 9.164, 3.24], [2.16, 10.691, 1.08], [0.0, 6.109, 5.4], [0.0, 7.636, 7.56], [2.16, 9.164, 7.56], [2.16, 10.691, 5.4], [0.0, 6.109, 9.719], [0.0, 7.636, 11.879], [2.16, 9.164, 11.879], [2.16, 10.691, 9.719], [0.0, 6.109, 14.039], [0.0, 7.636, 16.199], [2.16, 9.164, 16.199], [2.16, 10.691, 14.039], [4.32, -0.0, 1.08], [4.32, 1.527, 3.24], [6.48, 3.054, 3.24], [6.48, 4.582, 1.08], [4.32, -0.0, 5.4], [4.32, 1.527, 7.56], [6.48, 3.054, 7.56], [6.48, 4.582, 5.4], [4.32, -0.0, 9.719], [4.32, 1.527, 11.879], [6.48, 3.054, 11.879], [6.48, 4.582, 9.719], [4.32, -0.0, 14.039], [4.32, 1.527, 16.199], [6.48, 3.054, 16.199], [6.48, 4.582, 14.039], [4.32, 6.109, 1.08], [4.32, 7.636, 3.24], [6.48, 9.164, 3.24], [6.48, 10.691, 1.08], [4.32, 6.109, 5.4], [4.32, 7.636, 7.56], [6.48, 9.164, 7.56], [6.48, 10.691, 5.4], [4.32, 6.109, 9.719], [4.32, 7.636, 11.879], [6.48, 9.164, 11.879], [6.48, 10.691, 9.719], [4.32, 6.109, 14.039], [4.32, 7.636, 16.199], [6.48, 9.164, 16.199], [6.48, 10.691, 14.039], [-0.0, 0.054, 18.416], [-0.0, 1.529, 20.508], [2.099, 2.996, 20.508], [2.152, 4.564, 18.371], [-0.0, 0.054, 22.6], [-0.0, 1.52, 24.814], [2.156, 3.052, 24.814], [2.152, 4.564, 22.646], [-0.0, 6.104, 18.354], [-0.0, 7.638, 20.508], [2.161, 9.165, 20.508], [2.145, 10.712, 18.363], [-0.0, 6.104, 22.662], [-0.0, 7.64, 24.814], [2.155, 9.179, 24.814], [2.145, 10.712, 22.653], [4.32, 12.217, 18.359], [4.32, 1.539, 20.508], [6.541, 2.996, 20.508], [6.487, 4.564, 18.371], [4.32, 12.217, 22.657], [4.32, 1.529, 24.814], [6.483, 3.052, 24.814], [6.487, 4.564, 22.646], [4.32, 6.09, 18.36], [4.32, 7.636, 20.508], [6.479, 9.165, 20.508], [6.495, 10.712, 18.363], [4.32, 6.09, 22.656], [4.32, 7.638, 24.814], [6.484, 9.179, 24.814], [6.495, 10.712, 22.653], [-0.0, 0.054, 27.028], [-0.0, 1.529, 29.12], [2.099, 2.996, 29.12], [2.152, 4.564, 26.982], [-0.0, 0.054, 31.212], [-0.0, 1.52, 33.426], [2.156, 3.052, 33.426], [2.152, 4.564, 31.258], [-0.0, 6.104, 26.966], [-0.0, 7.638, 29.12], [2.161, 9.165, 29.12], [2.145, 10.712, 26.975], [-0.0, 6.104, 31.273], [-0.0, 7.64, 33.425], [2.155, 9.179, 33.426], [2.145, 10.712, 31.265], [4.32, 12.217, 26.971], [4.32, 1.539, 29.12], [6.541, 2.996, 29.12], [6.487, 4.564, 26.982], [4.32, 12.217, 31.268], [4.32, 1.529, 33.425], [6.483, 3.052, 33.426], [6.487, 4.564, 31.258], [4.32, 6.09, 26.971], [4.32, 7.636, 29.12], [6.479, 9.165, 29.12], [6.495, 10.712, 26.975], [4.32, 6.09, 31.268], [4.32, 7.638, 33.425], [6.484, 9.179, 33.426], [6.495, 10.712, 31.265]]}, "superlattice_after_relaxing": {"cell_A": [[8.639, 0.0, 0.0], [0.0, 12.218, 0.0], [0.0, 0.0, 34.502]], "symbols": ["Ga", "Sb", "Ga", "Sb", "Ga", "Sb", "Ga", "Sb", "Ga", "Sb", "Ga", "Sb", "Ga", "Sb", "Ga", "Sb", "Ga", "Sb", "Ga", "Sb", "Ga", "Sb", "Ga", "Sb", "Ga", "Sb", "Ga", "Sb", "Ga", "Sb", "Ga", "Sb", "Ga", "Sb", "Ga", "Sb", "Ga", "Sb", "Ga", "Sb", "Ga", "Sb", "Ga", "Sb", "Ga", "Sb", "Ga", "Sb", "Ga", "Sb", "Ga", "Sb", "Ga", "Sb", "Ga", "Sb", "Ga", "Sb", "Ga", "Sb", "Ga", "Sb", "Ga", "Sb", "Cd", "S", "Cd", "Se", "Cd", "Se", "Cd", "Se", "Cd", "Se", "Cd", "Se", "Cd", "Se", "Cd", "Se", "Cd", "Se", "Cd", "Se", "Cd", "Se", "Cd", "Se", "Cd", "Se", "Cd", "Se", "Cd", "Se", "Cd", "Se", "Cd", "S", "Cd", "Se", "Cd", "Se", "Cd", "Se", "Cd", "Se", "Cd", "Se", "Cd", "Se", "Cd", "Se", "Cd", "Se", "Cd", "Se", "Cd", "Se", "Cd", "Se", "Cd", "Se", "Cd", "Se", "Cd", "Se", "Cd", "Se"], "positions_A": [[-0.0, 0.119, 1.093], [-0.0, 1.739, 3.201], [2.159, 3.269, 3.277], [2.161, 4.74, 1.104], [-0.0, 0.211, 5.369], [-0.0, 1.738, 7.54], [2.159, 3.265, 7.589], [2.159, 4.79, 5.432], [-0.0, 0.214, 9.703], [-0.0, 1.738, 11.864], [2.16, 3.265, 11.91], [2.159, 4.793, 9.745], [-0.0, 0.212, 14.02], [0.0, 1.679, 16.195], [2.158, 3.179, 16.164], [2.161, 4.802, 14.069], [0.0, 6.236, 1.121], [0.0, 7.852, 3.222], [2.159, 9.38, 3.277], [2.162, 10.84, 1.097], [0.0, 6.318, 5.381], [-0.0, 7.848, 7.544], [2.16, 9.375, 7.589], [2.159, 10.901, 5.43], [0.0, 6.32, 9.701], [0.0, 7.847, 11.855], [2.16, 9.373, 11.908], [2.16, 10.904, 9.745], [0.0, 6.329, 14.01], [0.0, 7.792, 16.185], [2.156, 9.297, 16.177], [2.162, 10.905, 14.068], [4.32, 0.125, 1.118], [4.32, 1.742, 3.219], [6.48, 3.269, 3.277], [6.478, 4.74, 1.104], [4.32, 0.209, 5.38], [4.32, 1.739, 7.544], [6.48, 3.265, 7.589], [6.48, 4.79, 5.431], [4.32, 0.212, 9.7], [4.32, 1.739, 11.855], [6.479, 3.265, 11.91], [6.48, 4.793, 9.745], [4.32, 0.219, 14.008], [4.32, 1.683, 16.18], [6.482, 3.179, 16.165], [6.479, 4.802, 14.069], [4.32, 6.243, 1.103], [4.32, 7.852, 3.213], [6.48, 9.379, 3.277], [6.477, 10.84, 1.097], [4.32, 6.318, 5.374], [4.32, 7.847, 7.542], [6.48, 9.375, 7.589], [6.48, 10.901, 5.43], [4.32, 6.319, 9.701], [4.32, 7.847, 11.857], [6.479, 9.373, 11.907], [6.48, 10.904, 9.745], [4.32, 6.334, 14.019], [4.32, 7.794, 16.201], [6.483, 9.297, 16.176], [6.478, 10.905, 14.068], [-0.0, -0.043, 18.362], [-0.0, 1.318, 20.542], [2.101, 2.773, 20.467], [2.153, 4.395, 18.325], [-0.0, -0.162, 22.628], [-0.0, 1.313, 24.827], [2.157, 2.849, 24.782], [2.152, 4.35, 22.605], [0.0, 5.998, 18.286], [0.0, 7.419, 20.533], [2.16, 8.939, 20.466], [2.145, 10.546, 18.323], [-0.0, 5.89, 22.691], [-0.0, 7.43, 24.834], [2.156, 8.97, 24.781], [2.146, 10.495, 22.613], [4.32, 12.114, 18.289], [4.32, 1.32, 20.532], [6.538, 2.773, 20.467], [6.487, 4.396, 18.326], [4.32, 12.002, 22.684], [4.32, 1.32, 24.831], [6.483, 2.849, 24.782], [6.487, 4.35, 22.606], [4.32, 5.985, 18.299], [4.32, 7.42, 20.538], [6.479, 8.939, 20.466], [6.494, 10.546, 18.323], [4.32, 5.876, 22.687], [4.32, 7.427, 24.833], [6.483, 8.97, 24.781], [6.494, 10.495, 22.613], [0.0, -0.16, 27.037], [0.0, 1.313, 29.131], [2.099, 2.781, 29.085], [2.152, 4.355, 26.958], [0.0, -0.162, 31.228], [-0.0, 1.362, 33.445], [2.158, 2.956, 33.498], [2.149, 4.34, 31.228], [0.0, 5.899, 26.994], [-0.0, 7.422, 29.159], [2.161, 8.952, 29.086], [2.146, 10.499, 26.947], [-0.0, 5.878, 31.317], [0.0, 7.473, 33.47], [2.159, 9.071, 33.475], [2.144, 10.502, 31.23], [4.32, 12.01, 26.995], [4.32, 1.322, 29.153], [6.541, 2.781, 29.085], [6.487, 4.355, 26.958], [4.32, 11.996, 31.309], [4.32, 1.365, 33.474], [6.482, 2.956, 33.498], [6.491, 4.34, 31.228], [4.32, 5.884, 26.996], [4.32, 7.42, 29.153], [6.478, 8.952, 29.086], [6.493, 10.499, 26.947], [4.32, 5.852, 31.294], [4.32, 7.468, 33.444], [6.48, 9.071, 33.475], [6.496, 10.502, 31.23]]}, "run_times": ["r²SCAN+rVV10 relaxation of a strained layer in VASP, 2 runs (4 to 32 atoms): 118 to 1,677 s each on 16 vCPUs (AMD EPYC).", "r²SCAN and HSE06 levels of a strained layer in VASP, 2 runs (4 to 32 atoms): 167 to 1,602 s each on 16 vCPUs (Intel Xeon).", "r²SCAN levels of a strained layer, without and with spin–orbit coupling, in VASP, 2 runs (4 to 32 atoms): 142 to 695 s each on 16 vCPUs (AMD EPYC).", "r²SCAN relaxation of the superlattice in VASP (128 atoms): 4,959 s on 60 vCPUs (AMD EPYC)."]}